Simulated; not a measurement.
{"formula": "RbAu(SO4)2", "space_group": "P-1", "property": "phonon spectrum", "method": {"name": "harmonic phonons by finite displacements in r²SCAN", "program": "Our DFT code for the forces and phonopy 4.13 for the interpolation, with our own scripts for the force constants and sums", "known_error": "In our tests of r²SCAN, 11 of 136 crystals with a measured structure had an imaginary mode, and in 7 crystals whose lowest mode was at 20i to 73i cm⁻¹, VASP's lay within 9 cm⁻¹ of it."}, "notes": ["The force constants are from frozen waves at 8 distinct wavevectors, on a superlattice that is at least 8 Å across. 4 further waves were calculated apart, and the interpolation doesn't use them.", "The LO–TO splitting is from Born charges and ε∞ found by perturbation theory in our DFT code with r²SCAN.", "The optical frequencies at Γ are without the shift of the longitudinal modes.", "The dispersion's lines are in the reciprocal axes of the conventional cell, and run from Γ up to the wave that doubles the primitive cell. A point with * is interpolated, which is least sure for the lowest branches, and can make a real mode imaginary. At ζ = 0 the longitudinal modes have their shift for that direction. On a superlattice under 10 Å across, a low mode with * can be off by half or more, as one was in our test of HfVGe. Here the interpolation may well make the lowest modes too soft.", "Wavevectors q are in the reciprocal axes of the conventional cell.", "The values leave out spin–orbit coupling.", "The remaining notes are on the crystal's structure and ground state.", "In our tests on compounds of Rh, Ir, Pd, Pt or Au with oxygen or a halogen, the gap in r²SCAN was typically 30 to 50% narrower than HSE06's, which may itself be too wide."], "caution": "Some of these results are doubtful; see the notes after them.", "structure": {"cell": {"a": 4.221, "b": 5.041, "c": 8.89, "alpha": 78.09, "beta": 89.04, "gamma": 74.19}, "sites": [["Rb", "1a", 0, 0, 0], ["Au", "1g", 0, 0.5, 0.5], ["S", "2i", 0.456, 0.614, 0.7363], ["O", "2i", 0.2162, 0.7369, 0.5951], ["O", "2i", 0.2474, 0.6015, 0.313], ["O", "2i", 0.3226, 0.4498, 0.8604], ["O", "2i", 0.4558, 0.1469, 0.2309]], "relaxed_in": "r²SCAN", "starting_structure": "a measured one from the Crystallography Open Database"}, "values": {"has_imaginary_modes": null, "highest_frequency_cm-1": 1326, "optical_frequencies_at_gamma_cm-1": [52, 65, 74, 88, 97, 101, 154, 169, 170, 182, 255, 262, 289, 293, 321, 432, 432, 544, 560, 562, 572, 576, 606, 655, 702, 856, 901, 906, 928, 1150, 1189, 1296, 1303], "highest_longitudinal_frequency_at_gamma_cm-1": 1325, "frequencies_at_zone_boundary_cm-1": {"q = (0, 0, 1/2)": [27, 28, 32, 47, 52, 74, 96, 104, 107, 142, 168, 175, 189, 256, 262, 294, 299, 320, 430, 434, 544, 561, 562, 576, 579, 608, 655, 704, 856, 905, 924, 928, 1189, 1191, 1300, 1304], "q = (0, 1/2, 0)": [31, 44, 49, 49, 62, 78, 95, 99, 106, 141, 169, 174, 183, 255, 264, 292, 293, 321, 432, 433, 544, 560, 561, 574, 576, 607, 655, 711, 864, 898, 908, 920, 1148, 1182, 1316, 1322], "q = (0, 1/2, 1/2)": [32, 36, 40, 53, 76, 81, 85, 92, 116, 134, 163, 172, 190, 256, 265, 294, 295, 320, 431, 434, 543, 561, 561, 573, 578, 607, 656, 709, 864, 906, 907, 920, 1161, 1176, 1312, 1326], "q = (1/2, 1/2, 1/2)": [40, 58, 67, 74, 82, 89, 101, 118, 119, 156, 174, 192, 193, 210, 252, 283, 303, 314, 390, 429, 546, 568, 571, 574, 580, 615, 670, 696, 859, 901, 906, 971, 1152, 1162, 1320, 1321], "q = (1/2, 0, 0)": [45, 58, 61, 74, 74, 82, 102, 120, 128, 138, 179, 188, 200, 210, 253, 281, 304, 311, 386, 430, 547, 564, 572, 577, 581, 614, 672, 698, 858, 907, 908, 996, 1159, 1162, 1302, 1310], "q = (1/2, 0, 1/2)": [49, 56, 62, 69, 81, 88, 89, 118, 132, 155, 175, 188, 194, 207, 251, 281, 303, 313, 389, 428, 547, 568, 570, 575, 582, 614, 671, 698, 859, 902, 910, 993, 1154, 1167, 1304, 1308], "q = (1/2, 1/2, 0)": [50, 61, 63, 67, 79, 88, 111, 118, 119, 136, 176, 191, 200, 215, 253, 282, 304, 314, 386, 431, 545, 564, 573, 574, 581, 616, 669, 697, 859, 904, 906, 971, 1154, 1160, 1315, 1326]}, "dispersion_cm-1": {"(ζ, 0, 0)": {"ζ = 0": [0, 0, 0, 55, 65, 77, 88, 97, 101, 154, 170, 178, 183, 256, 262, 289, 293, 342, 432, 432, 544, 562, 567, 576, 579, 606, 655, 710, 900, 906, 928, 981, 1150, 1189, 1297, 1303], "ζ = 1/4": [29, 40, 56, 65, 76, 80, 84, 99, 145, 151, 153, 183, 195, 225, 266, 272, 307, 326, 410, 431, 558, 561, 572, 575, 579, 593, 681, 694, 875, 907, 920, 988, 1154, 1176, 1300, 1306], "ζ = 1/2": [45, 58, 61, 74, 74, 82, 102, 120, 128, 138, 179, 188, 200, 210, 253, 281, 304, 311, 386, 430, 547, 564, 572, 577, 581, 614, 672, 698, 858, 907, 908, 996, 1159, 1162, 1302, 1310]}, "(0, ζ, 0)": {"ζ = 0": [0, 0, 0, 53, 65, 78, 89, 97, 116, 154, 170, 171, 183, 255, 262, 290, 293, 321, 432, 432, 544, 561, 562, 574, 576, 606, 655, 712, 861, 903, 906, 928, 1151, 1189, 1303, 1323], "ζ = 1/4*": [16, 25, 36, 52, 67, 82, 87, 98, 111, 148, 170, 172, 183, 255, 263, 291, 294, 321, 432, 432, 544, 560, 562, 573, 578, 607, 655, 711, 862, 900, 907, 924, 1150, 1186, 1308, 1324], "ζ = 1/2": [31, 44, 49, 49, 62, 78, 95, 99, 106, 141, 169, 174, 183, 255, 264, 292, 293, 321, 432, 433, 544, 560, 561, 574, 576, 607, 655, 711, 864, 898, 908, 920, 1148, 1182, 1316, 1322]}, "(0, 0, ζ)": {"ζ = 0": [0, 0, 0, 53, 65, 74, 95, 97, 114, 154, 170, 170, 186, 255, 262, 293, 299, 321, 432, 432, 544, 561, 562, 576, 579, 608, 655, 704, 857, 906, 924, 928, 1189, 1191, 1301, 1303], "ζ = 1/4*": [14, 19, 31, 46, 56, 77, 97, 99, 110, 148, 167, 174, 187, 255, 262, 294, 299, 320, 430, 433, 544, 561, 562, 576, 579, 608, 655, 704, 856, 905, 924, 928, 1189, 1191, 1300, 1304], "ζ = 1/2": [27, 28, 32, 47, 52, 74, 96, 104, 107, 142, 168, 175, 189, 256, 262, 294, 299, 320, 430, 434, 544, 561, 562, 576, 579, 608, 655, 704, 856, 905, 924, 928, 1189, 1191, 1300, 1304]}}, "density_of_states": {"bin_width_cm-1": 100, "percent_of_modes": [17, 17, 9, 6, 5, 15, 6, 1, 4, 7, 0, 6, 0, 5], "percent_imaginary": 2.2}, "mean_frequency_cm-1": null, "zero_point_energy_meV_per_atom": null, "vibrational_entropy_J_per_K_mol_atoms": null, "isochoric_heat_capacity_J_per_K_mol_atoms": null}, "ground_state": {"method": "r²SCAN", "program": "our DFT code", "energy_above_hull_meV_per_atom": 0, "magnetic_order": "none"}, "notes_on_the_results": {"notes": ["It isn't settled whether any mode is imaginary. Although no mode is imaginary at the wavevectors that were calculated, the interpolation makes 2.2% of the modes between them imaginary, down to 98i cm⁻¹. Calculated directly at q = (1/4, 1/2, 0), where it gave 97i, the lowest mode is 40 cm⁻¹. At its other dips, calculated directly, the lowest mode is 29 cm⁻¹ at q = (1/4, 0, 0), 37 cm⁻¹ at q = (−1/4, 1/4, 1/2), 40 cm⁻¹ at q = (1/4, 1/4, 1/2) and 44 cm⁻¹ at q = (2/5, −1/5, 0).", "The zone's boundary is listed only where a wave doubles the cell. The softest mode there has 59% of its kinetic energy on Au, 28% on O and 13% on S.", "The sums over the modes don't count as values, since they need every mode to be real, which is in doubt. With every imaginary mode, which is 2.2% of all, taken as a real one of the same size, the sums over the zone give a mean frequency of 473 cm⁻¹, a zero-point energy of 88.0 meV per atom, and at 298 K an entropy of 21.2 and a heat capacity of 16.6 J/(K·mol of atoms). The lowest gap in the spectrum runs from 342 to 386 cm⁻¹."]}, "run_times": {"this_property": ["Our DFT code, r²SCAN single point, 46 runs (12 atoms, 144 k-points): 22 to 38 s each on 4 vCPUs (AMD EPYC), summing to 21 min.", "Our DFT code, r²SCAN single point, 229 runs: from 9 s (24 atoms, 72 k-points) to 52 s (60 atoms, 32 k-points) on 16 vCPUs (AMD EPYC), summing to 89 min.", "Our DFT code, r²SCAN DFPT permittivity and Born charges with their ground state (12 atoms, 100 k-points, further k-points of its own for the field's response): 26 s on 16 vCPUs (AMD EPYC).", "phonopy, phonon spectrum and thermal properties from given force constants (12 atoms): 6 s on 4 vCPUs (AMD EPYC).", "phonopy, phonon density of states from given force constants (12 atoms): 4 s on 4 vCPUs (AMD EPYC).", "phonopy, phonon dispersion from given force constants (12 atoms): 2 s on 4 vCPUs (AMD EPYC).", "Together these used 25 vCPU-hours."]}}